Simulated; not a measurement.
{"series": "Exchange of dmamp in Ni(dmamp)2 with a co-reactant, in the gas", "what_changes": "the co-reactant", "about": "These values are gathered from the members' own records, and the series may have further members that aren't given here. A pair of members is compared in the methods that have both. The methods disagree on it if two put it in opposite orders, each by more than any stated margin, and it's otherwise too close to tell if one is within that margin. Signs are counted likewise. A percentage is null where the mean size is within the margin. Agreement between methods doesn't show that they're right.", "quantities": [{"quantity": "the reaction's enthalpy at 298 K, in kJ/mol", "methods_and_checks": ["Single points, in Gaussian bases, on PBE0-D3(BJ) structures, with shared vibrational and spin–orbit terms. CCSD(T) is in a triple-zeta basis, with MP2's correction to quadruple zeta. A member may never have been made. The check that follows covers only the members that are marked as within it. On 30 measured exchange enthalpies (nearly all the mean, per ligand, of replacing all of a centre's halides, methyls or hydrides with HF or water), ωB97M-V is off by a mean of 5 kJ/mol (11%), and passes the marks that were set beforehand."], "members": [{"member": "H2, which leaves H on the centre and gives H–dmamp", "note": "The reaction energy by ωB97M(2) lies 47 kJ/mol outside the range of ωB97M-V, PBE0-D3(BJ) and r²SCAN-D4. Either side may be wrong, as where one determinant describes a species badly. In ωB97M-V the triplet of Ni(dmamp)2 is only 19 kJ/mol higher, which is too little to be sure of its spin. Its own record has more doubts.", "ωB97M-V": 156.6, "PBE0-D3(BJ)": 139.6, "r²SCAN-D4": 171.1, "ωB97M(2)": 218.1}, {"member": "HF, which leaves F on the centre and gives H–dmamp", "note": "The reaction energy by ωB97M(2) lies 55 kJ/mol outside the range of ωB97M-V, PBE0-D3(BJ) and r²SCAN-D4. Either side may be wrong, as where one determinant describes a species badly. In ωB97M-V the triplet of Ni(dmamp)2 is only 19 kJ/mol higher, which is too little to be sure of its spin. Its own record has more doubts.", "ωB97M-V": 52.9, "PBE0-D3(BJ)": 39.5, "r²SCAN-D4": 59.1, "ωB97M(2)": 114.4}, {"member": "NH3, which leaves NH2 on the centre and gives H–dmamp", "note": "The reaction energy by ωB97M(2) lies 50 kJ/mol outside the range of ωB97M-V, PBE0-D3(BJ) and r²SCAN-D4. Either side may be wrong, as where one determinant describes a species badly. In ωB97M-V the triplet of Ni(dmamp)2 is only 19 kJ/mol higher, which is too little to be sure of its spin. Its own record has more doubts.", "ωB97M-V": 118.5, "PBE0-D3(BJ)": 100.4, "r²SCAN-D4": 120.6, "ωB97M(2)": 170.1}, {"member": "H2O, which leaves OH on the centre and gives H–dmamp", "note": "The reaction energy by ωB97M(2) lies 51 kJ/mol outside the range of ωB97M-V, PBE0-D3(BJ) and r²SCAN-D4. Either side may be wrong, as where one determinant describes a species badly. In ωB97M-V the triplet of Ni(dmamp)2 is only 19 kJ/mol higher, which is too little to be sure of its spin. Its own record has more doubts.", "ωB97M-V": 90.8, "PBE0-D3(BJ)": 75.7, "r²SCAN-D4": 94.3, "ωB97M(2)": 145.8}], "agreement": {"margin": 4.0, "all methods": {"on_each_member's_sign": {"agree": 4, "disagree": 0}, "on_each_pair's_order": {"agree": 6, "disagree": 0}}, "PBE0-D3(BJ) against ωB97M-V": {"on_each_member's_sign": {"agree": 4, "disagree": 0}, "on_each_pair's_order": {"agree": 6, "disagree": 0}, "mean_difference": -15.9, "mean_absolute_difference_as_percent_of_the_mean_size": 15.2, "mean_absolute_difference_in_changes_between_members_as_percent_of_their_mean_size": 4.7}, "r²SCAN-D4 against ωB97M-V": {"on_each_member's_sign": {"agree": 4, "disagree": 0}, "on_each_pair's_order": {"agree": 6, "disagree": 0}, "mean_difference": 6.57, "mean_absolute_difference_as_percent_of_the_mean_size": 6.3, "mean_absolute_difference_in_changes_between_members_as_percent_of_their_mean_size": 11.8}, "ωB97M(2) against ωB97M-V": {"on_each_member's_sign": {"agree": 4, "disagree": 0}, "on_each_pair's_order": {"agree": 6, "disagree": 0}, "mean_difference": 57.4, "mean_absolute_difference_as_percent_of_the_mean_size": 54.8, "mean_absolute_difference_in_changes_between_members_as_percent_of_their_mean_size": 10.7}}}, {"quantity": "the saddle point's enthalpy over the separate reactants at 298 K, in kJ/mol", "methods_and_checks": ["Single points, in Gaussian bases, on PBE0-D3(BJ) structures, with shared vibrational and spin–orbit terms. CCSD(T) is in a triple-zeta basis, with MP2's correction to quadruple zeta. A member may never have been made. The check that follows covers only the members that are marked as within it. A check on 9 measured activation energies (of β-hydride elimination from alkyls of B, Al and Ga, and of the decay of SiH4, Si2H6 and GeH4) missed its marks, as only 5 gave a saddle in PBE0. With ωB97M-V added for such saddles, 9 of the same cases give one, and ωB97M-V is off by a mean of 10 kJ/mol (6.3%), and most on Si2H6, whose saddle lies under its products. Its changes between like molecules are 83% off, and too few are clear for a verdict. Any complex of the two reactants isn't calculated here. Where a Lewis acid meets a base such as NH3 or H2O, the barrier from their complex can be higher by 100 kJ/mol or more."], "members": [{"member": "H2, which leaves H on the centre and gives H–dmamp", "note": "The saddle is a singlet, and leads to products of that spin or to their complex. Reaching the triplet product needs a change of spin, and a saddle in that spin may lie lower. In enthalpy the saddle lies below the separate products, so parting those takes more than this barrier. Oxidative addition followed by reductive elimination, a common path on a centre with d electrons to spare, wasn't searched. The reaction energy by ωB97M(2) lies 47 kJ/mol outside the range of ωB97M-V, PBE0-D3(BJ) and r²SCAN-D4. Either side may be wrong, as where one determinant describes a species badly. In ωB97M-V the triplet of Ni(dmamp)2 is only 19 kJ/mol higher, which is too little to be sure of its spin. In ωB97M-V, the saddle is a mixture of spins (⟨S²⟩ is 0.78, against 0.00 for a pure singlet), and its energy isn't corrected for that. Its own record has more doubts.", "ωB97M-V": 128.9, "PBE0-D3(BJ)": 108.1, "r²SCAN-D4": 122.6, "ωB97M(2)": 165.3}, {"member": "HF, which leaves F on the centre and gives H–dmamp", "note": "The saddle lies below the separate reactants, which first bind to each other. The saddle is a singlet, and leads to products of that spin or to their complex. Reaching the triplet product needs a change of spin, and a saddle in that spin may lie lower. In enthalpy the saddle lies below the separate products, so parting those takes more than this barrier. The reaction energy by ωB97M(2) lies 55 kJ/mol outside the range of ωB97M-V, PBE0-D3(BJ) and r²SCAN-D4. Either side may be wrong, as where one determinant describes a species badly. In ωB97M-V the triplet of Ni(dmamp)2 is only 19 kJ/mol higher, which is too little to be sure of its spin. In ωB97M-V, the saddle is a mixture of spins (⟨S²⟩ is 0.75, against 0.00 for a pure singlet), and its energy isn't corrected for that. Its own record has more doubts.", "ωB97M-V": -32.1, "PBE0-D3(BJ)": -35.4, "r²SCAN-D4": -27.1, "ωB97M(2)": 11.4}, {"member": "NH3, which leaves NH2 on the centre and gives H–dmamp", "note": "The saddle is a singlet, and leads to products of that spin or to their complex. Reaching the triplet product needs a change of spin, and a saddle in that spin may lie lower. In enthalpy the saddle lies below the separate products, so parting those takes more than this barrier. The reaction energy by ωB97M(2) lies 50 kJ/mol outside the range of ωB97M-V, PBE0-D3(BJ) and r²SCAN-D4. Either side may be wrong, as where one determinant describes a species badly. In ωB97M-V the triplet of Ni(dmamp)2 is only 19 kJ/mol higher, which is too little to be sure of its spin. In ωB97M-V, the saddle is a mixture of spins (⟨S²⟩ is 0.77, against 0.00 for a pure singlet), and its energy isn't corrected for that. Its own record has more doubts. ", "ωB97M-V": 78.2, "PBE0-D3(BJ)": 61.2, "r²SCAN-D4": 78.6, "ωB97M(2)": 120.0}, {"member": "H2O, which leaves OH on the centre and gives H–dmamp", "note": "The saddle is a singlet, and leads to products of that spin or to their complex. Reaching the triplet product needs a change of spin, and a saddle in that spin may lie lower. In enthalpy the saddle lies below the separate products, so parting those takes more than this barrier. The reaction energy by ωB97M(2) lies 51 kJ/mol outside the range of ωB97M-V, PBE0-D3(BJ) and r²SCAN-D4. Either side may be wrong, as where one determinant describes a species badly. In ωB97M-V the triplet of Ni(dmamp)2 is only 19 kJ/mol higher, which is too little to be sure of its spin. In ωB97M-V, the saddle is a mixture of spins (⟨S²⟩ is 0.82, against 0.00 for a pure singlet), and its energy isn't corrected for that. Its own record has more doubts.", "ωB97M-V": 31.9, "PBE0-D3(BJ)": 23.7, "r²SCAN-D4": 35.0, "ωB97M(2)": 75.0}], "agreement": {"margin": 4.0, "all methods": {"on_each_member's_sign": {"agree": 3, "disagree": 1}, "on_each_pair's_order": {"agree": 6, "disagree": 0}}, "PBE0-D3(BJ) against ωB97M-V": {"on_each_member's_sign": {"agree": 4, "disagree": 0}, "on_each_pair's_order": {"agree": 6, "disagree": 0}, "mean_difference": -12.3, "mean_absolute_difference_as_percent_of_the_mean_size": 18.2, "mean_absolute_difference_in_changes_between_members_as_percent_of_their_mean_size": 11.6}, "r²SCAN-D4 against ωB97M-V": {"on_each_member's_sign": {"agree": 4, "disagree": 0}, "on_each_pair's_order": {"agree": 6, "disagree": 0}, "mean_difference": 0.55, "mean_absolute_difference_as_percent_of_the_mean_size": 5.5, "mean_absolute_difference_in_changes_between_members_as_percent_of_their_mean_size": 6.9}, "ωB97M(2) against ωB97M-V": {"on_each_member's_sign": {"agree": 3, "disagree": 1}, "on_each_pair's_order": {"agree": 6, "disagree": 0}, "mean_difference": 41.2, "mean_absolute_difference_as_percent_of_the_mean_size": 60.8, "mean_absolute_difference_in_changes_between_members_as_percent_of_their_mean_size": 4.3}}}]}